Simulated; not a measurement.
{"formula": "YNi4Pt8", "space_group": "I4/mmm", "property": "Bader charges", "method": {"name": "r²SCAN, with Bader's analysis of the density", "program": "our DFT code", "known_error": "In our tests on over 100 crystals, our DFT code's and VASP's mean charges of an element differed by 0.01 e in the median, and by about 0.3 e at most, in perchlorates, where our DFT code's match a calculation with all the electrons."}, "notes": ["Sites are numbered by element in the order of the structure's list, and are given only where an element's atoms differ by 0.05 e or more.", "A Bader charge is not an oxidation state: in a salt it's usually smaller, and in an alloy it also counts how the atoms share the space.", "Our own script averages the atoms' charges, and gives any maximum of the density on a bond between two like atoms of a non-metal or metalloid to those atoms.", "Electrons between the atoms, as in an electride, count as an atom's unless the density has a maximum there.", "The values leave out spin–orbit coupling.", "The remaining notes are on the crystal's structure and ground state.", "r²SCAN can give a metal moments that are too large, or that the real one lacks, and can choose the wrong order."], "values": {"mean_charges_e": {"Y": 1.93, "Ni": 0.36, "Pt": -0.42}, "charges_of_unlike_sites_e": {"Pt1": -0.39, "Pt2": -0.46}, "mean_basin_volumes_Å3": {"Y": 13.6, "Ni": 10.0, "Pt": 17.5}}, "structure": {"cell": {"a": 8.755, "c": 5.057}, "sites": [["Y", "2a", 0, 0, 0], ["Ni", "8f", 0.25, 0.25, 0.25], ["Pt", "8i", 0.3407, 0, 0], ["Pt", "8j", 0.2793, 0.5, 0]], "relaxed_in": "r²SCAN", "starting_structure": "a calculated one from the Alexandria database"}, "ground_state": {"method": "r²SCAN", "program": "our DFT code", "energy_above_hull_meV_per_atom": 53, "magnetic_order": "ferromagnetic"}, "run_times": {"this_property": ["Our DFT code, r²SCAN single point with Bader charges (13 atoms, 640 k-points, spin-polarised): 35 s on 16 vCPUs (AMD EPYC)."]}}